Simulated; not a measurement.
{"fragment": "SiClI3", "formula": "SiClI3", "face": "CoSi₂(111)", "about": "Part of a network of reactions for the thermal atomic layer deposition of CoSi2 on itself. The slab was cut from the crystal at rev-vdW-DF2's lattice (a = 5.349 Å), and is 10.7 Å thick, with its lowest 50% of atoms held and Si outermost. In rev-vdW-DF2 it had the lowest surface energy of 18 endings of 9 low-index faces that aren't polar, each in its smallest cell, at chemical potentials midway between those of the film's equilibria with its two neighbouring solids. In rev-vdW-DF2's tests of this slab with Cl, CO and an adatom, a finer k-mesh than the energies' moved an energy of adsorption by up to 0.02 eV (1.6%), a wider cell (where the site was the same) by 0.01 eV (1.2%), and more held layers by 0.09 eV (7.5%), where the percentages are of those energies' mean size.", "method": "Plane-wave PAW DFT. rev-vdW-DF2 made the structures and vibrations, from starts that learned potentials proposed, and r²SCAN+rVV10, optB88-vdW and RPBE are single points on those structures. optB88-vdW is close kin to rev-vdW-DF2, so their agreement shows little, and RPBE has no dispersion, so it binds large fragments too weakly. A star marks what is adsorbed. Each fragment is alone in its cell on a clean face, where a film that grows is crowded and rough. Energies are electronic, with no zero-point energy unless they say so. The slab is Co36Si72, with its lowest 54 atoms held, in a cell of 1.12 nm² by 30 Å, with a dipole correction. Its k-mesh is 2×2 shifted for structures and 3×3 shifted for energies, which are extrapolated from a Gaussian smearing of 0.2 eV. Each energy had a search for lower electronic states. rev-vdW-DF2's also tested for a magnet, and the other methods have spin only where it found one. Free molecules and solids were relaxed in rev-vdW-DF2 too, in cells and meshes of their own, and each method has one cutoff for them and the slab. Atoms count as bonded within 1.22 times the sum of their covalent radii plus 0.1 Å, and hollows of different stacking aren't told apart. Wavenumbers are with the slab held still, so by the reduced mass the stretch of a bond to one of its atoms is too low, by up to about half where that atom is much the lighter.", "search": "The learned potential PET-MAD relaxed 112 starts, which were made by bringing the free molecule down onto the face, so a form that lies behind a barrier isn't among them. It then tried 96 changes to the lowest. Another learned potential relaxed 144 more starts. DFT relaxed 5 of the proposed structures.", "known_errors": ["Against 9 binding energies of H, O and small molecules on Ru, Rh and Ir, derived from measurements, the mean absolute error was 0.33 eV (29% of the mean size) in rev-vdW-DF2, 0.49 (43%) in r²SCAN+rVV10, 0.33 (29%) in optB88-vdW and 0.29 (25%) in RPBE. In rev-vdW-DF2, all of them were too strong. RPBE's error is mostly that of NH₃ and two alkanes, which it binds too weakly or not at all. In rev-vdW-DF2, 7 differences between them of over 0.2 eV (0.61 on average) were 25% off, and 100% had the right sign. So rev-vdW-DF2 missed our pass mark (0.2 eV and 25%, with differences under 50% off and 85% right in sign). Trends between faces are barely tested. No measured case had a halogen, a precursor or a large ligand, or was on Mo or a compound.", "A random 75 early fragments were searched again, about three times as hard and from another seed. In rev-vdW-DF2 that found a state over 0.1 eV lower (3% of a mean formation energy) in 6 of them, by at most 0.8 eV. The larger ones among them had had about 50 to 65 starts on PET-MAD, where later ones have 112."], "adsorption_energy_eV": {"reaction": "SiClI3(g) → SiClI3*", "rev-vdW-DF2": -0.69, "r²SCAN+rVV10": -0.69, "optB88-vdW": -0.83, "RPBE": 0.32, "range": "1.15 eV, 182% of their mean size (0.14 eV without RPBE)", "signs": "differ, but only by RPBE's"}, "formation_energy_eV": {"reaction": "HCl(g) + SiH4(g) + 3 HI(g) → SiClI3* + 4 H2(g)", "rev-vdW-DF2": -3.45, "r²SCAN+rVV10": -3.55, "optB88-vdW": -3.66, "RPBE": -2.08, "range": "1.58 eV, 50% of their mean size (0.21 eV without RPBE)", "signs": "agree"}, "desorption": {"about": "Whole, by detailed balance with an ideal gas, assuming that every collision sticks with no barrier, on 15 sites a nm². It may react sooner. The adsorbate's atoms vibrate harmonically on a rigid slab, with imaginary modes and those under 50 cm⁻¹ raised to that, which understates the entropy of what is loosely bound.", "°C": [200, 300, 400], "rev-vdW-DF2_zero_point_change_on_adsorbing_eV": 0.01, "free_energy_of_adsorption_at_10_Pa_eV": {"rev-vdW-DF2": [0.67, 0.94, 1.21], "r²SCAN+rVV10": [0.67, 0.94, 1.21], "optB88-vdW": [0.54, 0.81, 1.07]}, "log10_rate_constant_per_s": {"rev-vdW-DF2": [10.7, 11.8, 12.5], "r²SCAN+rVV10": [10.8, 11.8, 12.6], "optB88-vdW": [9.3, 10.6, 11.5], "range": [1.5, 1.2, 1.1]}, "unbound_at_this_structure_or_too_weakly_bound_for_a_rate_in": ["RPBE"]}, "in_rev-vdW-DF2": {"bonded": "no bond to the slab", "bonds_to_the_slab_Å": "none, and the nearest contact is 3.87 Å", "own_bonds_Å": {"Cl1–Si2": 2.05, "Si2–I3": 2.46, "Si2–I4": 2.46, "Si2–I5": 2.46}, "bader_charge_e": -0.01, "bader_charges_e": {"Cl1": -0.71, "Si2": 1.92, "I3": -0.41, "I4": -0.41, "I5": -0.41}, "work_function_eV": {"clean": 5.15, "with_it": 5.09}, "largest_move_of_a_slab_atom_Å": 0.02, "wavenumbers_cm-1": "12 12 17 26 27 27 67 67 106 118 118 198 378 379 536", "poses_and_their_eV_above_it_on_the_structures_mesh": [["no bond to the slab", 0.0], ["no bond to the slab", 0.02]], "structure_Å": "Cl1 0.00 0.00 6.15; Si2 -0.01 0.01 4.09; I3 -0.02 2.33 3.27; I4 1.99 -1.14 3.25; I5 -2.02 -1.15 3.27"}, "run_times": ["a search for a fragment's poses with the learned potential PET-MAD (113 atoms): 517 s on 16 vCPUs (AMD EPYC).", "relaxations with a learned potential, and not DFT (113 atoms): 14 s on one shared H100.", "rev-vdW-DF2 relaxation of a slab, 6 runs (108 to 113 atoms): 32 to 244 s each on 16 vCPUs (AMD EPYC, Intel Xeon).", "rev-vdW-DF2 single point on a slab, with a search for lower electronic states, 3 runs (108 to 113 atoms): 27 to 418 s each on 16 vCPUs (AMD EPYC).", "r²SCAN+rVV10 single point on a slab, with a search for lower electronic states, 2 runs (108 to 113 atoms): 159 to 489 s each on 16 vCPUs (AMD EPYC, Intel Xeon).", "optB88-vdW single point on a slab, with a search for lower electronic states, 2 runs (108 to 113 atoms): 43 to 75 s each on 16 vCPUs (AMD EPYC, Intel Xeon).", "RPBE single point on a slab, with a search for lower electronic states, 2 runs (108 to 113 atoms): 37 to 38 s each on 16 vCPUs (AMD EPYC).", "rev-vdW-DF2 force constants of an adsorbate by finite differences in the DFT code (113 atoms): 412 s on 16 vCPUs (AMD EPYC)."]}